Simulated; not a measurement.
{"formula": "Zn2InVO6", "space_group": "C2/c", "property": "refractive index and optical absorption", "method": {"name": "r²SCAN by independent particles, moved to HSE06's gap, without excitons, local fields, phonons or spin–orbit coupling", "program": "dft", "known_error": "In our tests on 54 crystals with direct gaps over 1.2 eV, it missed the refractive index measured below the gap by 3% on average, while Abbe numbers were about a quarter too high, and absorption near the edge was often only half the measured."}, "notes": ["The onsets share the error of HSE06's gap. In our tests on 35 oxides of early transition metals to which it gave over 4 eV, HSE06's gap was always wider than the measured one, mostly an edge of absorption, by 1.0 eV on average.", "The remaining notes are on the crystal's structure and ground state.", "In our tests on thirteen oxides of pentavalent V, the gap in r²SCAN was from 13% narrower than the measured one to 30% wider, and more often wider."], "structure": {"cell": {"a": 11.574, "b": 6.658, "c": 6.624, "beta": 105.14}, "sites": [["Zn", "8f", 0.2341, 0.093, 0.1414], ["In", "4e", 0, 0.8535, 0.25], ["V", "4e", 0, 0.3385, 0.25], ["O", "8f", 0.0493, 0.171, 0.0881], ["O", "8f", 0.1098, 0.4839, 0.3877], ["O", "8f", 0.1869, 0.1308, 0.8067]], "relaxed_in": "r²SCAN", "starting_structure": "a calculated one from the Alexandria database"}, "values": {"refractive_index_at_long_wavelengths": 2.05, "electronic_permittivity": 4.2, "refractive_index_at_589_nm": 2.11, "refractive_index_at_589_nm_by_polarisation": {"at 6° from c": 2.03, "along b": 2.13, "nearly perpendicular to the bc plane": 2.17}, "birefringence_at_long_wavelengths": 0.126, "birefringence_at_589_nm": 0.137, "abbe_number": 23, "onset_of_direct_absorption_at_1_per_μm_eV": 4.13, "onset_above_band_gap_eV": 0.08, "onset_of_direct_absorption_at_10_per_μm_eV": 4.43, "direct_absorption_at_589_nm_per_μm": 0, "efficiency_of_an_ideal_solar_cell_0.5_μm_thick_by_direct_absorption_percent": 0.0}, "ground_state": {"method": "r²SCAN", "program": "dft", "energy_above_hull_meV_per_atom": 80, "magnetic_order": "none"}, "notes_on_the_results": {"notes": ["Every transition is moved up by 1.21 eV, which makes the least direct gap 4.08 eV, as in HSE06. The band gap in HSE06 is 4.05 eV, and without phonons nothing is absorbed between the two.", "The transition across r²SCAN's least direct gap, at Γ, is weak: its Kane energy 2|p|²/m is 0.67 eV, as a mean over polarisations. That is summed over the 2 transitions within about 0.03 eV of the lowest. The first transition at that point whose mean Kane energy is 1 eV or more lies 1.28 eV higher.", "Some polarisation reaches 1 per μm at 4.09 eV, and at 4.22 eV all of them do, a spread of 0.13 eV. The first polarisation lies nearly perpendicular to the ab plane and the last at 14° from a, 80° apart.", "Up to 11 eV, the mean ε₂, smoothed by 0.1 eV, has peaks of 4.7 at 6.8 eV and 4.2 at 9.1 eV."]}, "run_times": {"this_property": ["HSE06 single point with band energies (20 atoms, 48 k-points, bands at 4 k-points): 20 s on 16 vCPUs (AMD EPYC).", "r²SCAN single point with independent-particle optics (20 atoms, 72 k-points, 152 bands, k·p interpolation between the k-points): 73 s on 4 vCPUs (AMD EPYC).", "r²SCAN single point with independent-particle optics (20 atoms, 72 k-points, 1 k-point for the optics, 41 empty bands): 25 s on 4 vCPUs (AMD EPYC).", "Together these used 12 vCPU-minutes."]}}